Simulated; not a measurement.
{"formula": "Ta2NiS5", "space_group": "Cmcm", "property": "Seebeck coefficient against doping and temperature", "of": {"carriers": "holes"}, "method": {"name": "Boltzmann equation at a constant relaxation time, on HSE06's bands with spin–orbit coupling, as our own script fitted them to its levels and r²SCAN's", "program": "The DFT code and BoltzTraP2 26.3.1", "known_error": "In our tests on five undoped semimetals at 300 K, it had the wrong sign in two, and missed the measured coefficients by 8 to 79 μV/K, while it gave another, Fe₂VAl, a false gap of about 1 eV. In later tests with the DFT code on ScAs and WSi₂, whose bands overlap by over 1 eV, it had the right signs, and missed their small coefficients by up to 7 μV/K. In our tests on 16 doped crystals with gaps under 1 eV in r²SCAN, it missed 66 measured coefficients by 20 μV/K in the median, and nine in ten by under 70. Our checks add no k-points between the lines that a note describes, so a value can occasionally be off by several times what they show, above all where many bands cross near an edge, as in a supercell."}, "notes": ["The undoped values hang on the gap, and the coefficient above all on the assumption that electrons and holes have the same relaxation time. At 300 K they hold only for a perfect crystal, since a real one's defects can outnumber so few carriers.", "Each mass is that of one parabolic band with as many holes and the same conductivity or Seebeck coefficient. Those are of the holes alone, and count the undoped crystal's own among them.", "While one sign of carrier conducts, the coefficient depends on how the relaxation time changes with energy, and not on its length. The second set of values has scattering in proportion to the density of states, which in doped crystals missed measurements by more, nearly always falling short, and sometimes had the wrong sign.", "The highest power factor is sought among the dopings of 10¹⁷ to 10²¹ per cm³ that give the coefficient the carriers' own sign, and leave the Fermi level within 0.5 eV of the gap.", "Doping only moves the Fermi level in the static crystal's bands, which is crude at 10²¹ per cm³. Phonon drag and polarons are left out, and whether the crystal can be so doped or so heated isn't calculated."], "caution": "Some of these results are doubtful; see the notes after them.", "structure": {"cell": {"a": 3.415, "b": 12.221, "c": 15.107}, "sites": [["Ni", "4c", 0, 0.2003, 0.25], ["Ta", "8f", 0, 0.2777, 0.6092], ["S", "4c", 0, 0.8196, 0.25], ["S", "8f", 0, 0.0862, 0.1368], ["S", "8f", 0, 0.3512, 0.0493]], "relaxed_in": "r²SCAN+rVV10", "starting_structure": "a calculated one from the Materials Project"}, "values": {"net_doping_per_cm3": [1e+18, 1e+19, 1e+20, 1e+21], "seebeck_coefficient_microvolt_per_K": {"300 K": [517, 321, 140, 13], "600 K": [177, 363, 199, 31], "900 K": [38, 126, 221, 58]}, "seebeck_coefficient_with_scattering_by_density_of_states_microvolt_per_K": {"300 K": [466, 273, 113, -4], "600 K": [333, 349, 173, -2], "900 K": [168, 217, 199, 12]}, "seebeck_coefficient_by_axis_microvolt_per_K": {"a": {"300 K": [516, 320, 138, 14], "600 K": [116, 354, 196, 33], "900 K": [-18, 78, 215, 61]}, "b": {"300 K": [null, null, null, null], "600 K": [null, null, null, null], "900 K": [null, null, null, null]}, "c": {"300 K": [526, 330, 149, null], "600 K": [497, 400, 210, null], "900 K": [376, 361, 237, null]}}, "conductivity_over_relaxation_time_1e18_per_ohm_m_s": {"300 K": [0.053, 0.53, 5.0, 33], "600 K": [0.17, 0.5, 4.6, 30], "900 K": [1.1, 1.2, 4.2, 27]}, "conductivity_over_relaxation_time_by_axis_1e18_per_ohm_m_s": {"a": {"300 K": [0.12, 1.2, 12, 71], "600 K": [0.42, 1.2, 10, 66], "900 K": [2.8, 3.0, 9.5, 60]}, "b": {"300 K": [null, null, null, null], "600 K": [null, null, null, null], "900 K": [null, null, null, null]}, "c": {"300 K": [0.033, 0.33, 3.2, null], "600 K": [0.084, 0.33, 3.2, null], "900 K": [0.47, 0.62, 2.9, null]}}, "undoped_seebeck_coefficient_microvolt_per_K": {"300 K": 176, "600 K": 70, "900 K": 27}, "undoped_seebeck_coefficient_with_scattering_by_density_of_states_microvolt_per_K": {"300 K": 594, "600 K": 279, "900 K": 161}, "undoped_seebeck_coefficient_by_axis_microvolt_per_K": {"a": {"300 K": 79, "600 K": 1, "900 K": -30}, "b": {"300 K": -158, "600 K": null, "900 K": null}, "c": {"300 K": 832, "600 K": 503, "900 K": 377}}, "undoped_conductivity_over_relaxation_time_1e18_per_ohm_m_s": {"300 K": 0.00071, "600 K": 0.16, "900 K": 1.1}, "undoped_conductivity_over_relaxation_time_by_axis_1e18_per_ohm_m_s": {"a": {"300 K": 0.0018, "600 K": 0.4, "900 K": 2.8}, "b": {"300 K": 3.7e-05, "600 K": null, "900 K": null}, "c": {"300 K": 0.00029, "600 K": 0.066, "900 K": 0.46}}, "undoped_carriers_of_each_sign_per_cm3": {"300 K": 8300000000000000.0, "600 K": 2e+18, "900 K": 1.5e+19}, "fermi_level_below_the_valence_band_top_eV": {"300 K": [-0.09, -0.03, 0.05, 0.31], "600 K": [-0.19, -0.11, 0.02, 0.3], "900 K": [-0.19, -0.16, -0.03, 0.27]}, "conductivity_mass_in_electron_masses": {"300 K": [0.53, 0.54, 0.56, 0.86], "600 K": [0.59, 0.6, 0.62, 0.94], "900 K": [0.68, 0.68, 0.7, 1.1]}, "seebeck_mass_in_electron_masses": {"300 K": [1.2, 1.2, 1.2, null], "600 K": [1.1, 1.1, 1.0, 0.52], "900 K": [0.96, 0.95, 0.93, 0.65]}, "highest_power_factor_over_relaxation_time_1e10_W_per_m_K2_s": {"300 K": 9.9, "600 K": 18, "900 K": 24}, "doping_at_that_power_factor_per_cm3": {"300 K": 8e+19, "600 K": 1e+20, "900 K": 2e+20}, "seebeck_coefficient_at_that_power_factor_microvolt_per_K": {"300 K": 154, "600 K": 171, "900 K": 168}, "gap_of_these_bands_eV": 0.46}, "ground_state": {"method": "r²SCAN+rVV10", "program": "dft", "energy_above_hull_meV_per_atom": 1, "magnetic_order": "none"}, "notes_on_the_results": {"notes": ["The bands are r²SCAN's, corrected by a fit to HSE06's own levels at 51 k-points. Near the edges the fit misses a point that is left out of it by about 13 meV, on average.", "The bands have a gap of 0.46 eV, against a gap of 0.01 eV in r²SCAN with spin–orbit coupling. HSE06 was made self-consistent on a thin k-mesh, which can widen a narrow gap by about 0.05 eV.", "The sums count the calculated bands' states within 1.2 eV of the band edges, with BoltzTraP2's limit on the Fermi function's argument (fd._FD_XMAX) set to 60. For the second set, our script finds the mean squared velocity at each energy in bins of 0.005 meV, on up to eight randomly shifted k-meshes.", "BoltzTraP2 interpolated the bands from 314 k-points that symmetry leaves distinct, and misses further points near the edges by about 2 meV. The crystal's lattice planes lie up to 15.1 Å apart, so each k-point near a band edge was put on a line of 12 across the zone, at right angles to those planes. As a check, the sums were repeated with lines of half as many, and with a Fourier series that is smoother from one line to the next, each time with other random shifts. That changes the given tables of Seebeck coefficients and conductivities by 5% or less, with a coefficient's size taken as at least 86 μV/K and at most 500. Any that it changes by over 5%, or doesn't give, is null, as is an axis's coefficient wherever its conductivity is. So is any mass or power factor that rests on one, or itself changes by over 10%, or whose best doping isn't settled. The values along an axis are null wherever it conducts under 2% as well as the best, since the fit's errors of a few meV can exceed the bands' own dispersion along it.", "If the real crystal has a gap, even HSE06 may leave it too narrow or closed, since the structure was relaxed without one, which can move the bonds that set it.", "The undoped crystal's own electrons and holes change the coefficient by 10 μV/K or more up to 10¹⁹ per cm³ at 600 K and up to 10²⁰ at 900 K, and the second set's often at heavier doping and lower temperature too. Those values hang on the gap, and on giving electrons and holes the same relaxation time.", "The values without an axis are for grains of all orientations side by side. It can conduct under 5% as well along b as it does at best, so the coefficient there is of little use, and a few carriers of the other sign can set it.", "The remaining notes are on the crystal's structure and ground state.", "The ground state's bands, in r²SCAN+rVV10, touch or overlap only slightly, and that functional can close a real gap."]}, "run_times": {"this_property": ["r²SCAN single point (16 atoms, 40 k-points): 14 s on 4 vCPUs (AMD EPYC).", "r²SCAN single point (16 atoms, 300 k-points): 10 s on 16 vCPUs (AMD EPYC).", "r²SCAN single point with band energies, 3 runs (16 atoms, 160 k-points): from 10 s (bands at 15 k-points) to 31 s (bands at 429 k-points) on 16 vCPUs (AMD EPYC), summing to 63 s.", "r²SCAN+SOC single point with band energies, 7 runs (16 atoms, 192 k-points): from 40 s (bands at 9 k-points) to 3.4 min (bands at 83 k-points) on 16 vCPUs, summing to 8.9 min.", "Gaussian-process model of a hybrid's correction to the bands, 4 runs: 1 to 2 s each on 4 vCPUs (Intel Xeon), summing to 5 s.", "HSE06+SOC single point with band energies, 4 runs (16 atoms, 20 k-points, light settings): from 1.9 min (bands at 9 k-points) to 2.5 min (bands at 12 k-points) on 32 vCPUs (AMD EPYC), summing to 9.1 min.", "BoltzTraP2, band interpolation and Boltzmann transport, 3 runs (16 atoms, 12 bands): from 11 s (245 irreducible k-points) to 12 s (314 irreducible k-points) on 4 vCPUs (AMD EPYC), summing to 35 s.", "Together these used 7.6 vCPU-hours."]}}